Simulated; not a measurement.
{"formula": "Ca2PbGeCl8", "space_group": "P2/m", "property": "band gap", "method": {"name": "HSE06, without phonons or spin–orbit coupling, but for the values that name the coupling", "program": "dft", "known_error": "In our tests on ten halides of Tl or Pb, HSE06 without spin–orbit coupling missed the measured gap by 0.3 eV on average, either way."}, "notes": ["The change that spin–orbit coupling makes to the gap is from HSE06 made self-consistent with it.", "In our tests on five halides of Tl or Pb, HSE06's gap with the coupling was 0.4 to 1.0 eV narrower than the measured one.", "Coordinates of k are in the reciprocal axes of the conventional cell."], "values": {"band_gap_eV": 4.14, "gap_type": "direct", "valence_top_at": "zone-boundary point k = (0.5, 0, 0)", "conduction_bottom_at": "zone-boundary point k = (0.5, 0, 0)", "least_direct_gap_eV": 4.14, "band_gap_with_spin_orbit_eV": 3.76, "least_direct_gap_with_spin_orbit_eV": 3.76}, "structure": {"cell": {"a": 6.202, "b": 8.291, "c": 6.491, "beta": 90.1}, "sites": [["Ca", "2i", 0, 0.2566, 0], ["Pb", "1g", 0.5, 0, 0.5], ["Ge", "1h", 0.5, 0.5, 0.5], ["Cl", "2m", 0.236, 0, 0.1386], ["Cl", "2n", 0.2462, 0.5, 0.1617], ["Cl", "4o", 0.2524, 0.2675, 0.6558]], "relaxed_in": "r²SCAN+rVV10", "starting_structure": "a calculated one from the Alexandria database"}, "ground_state": {"method": "r²SCAN+rVV10", "program": "dft", "energy_above_hull_meV_per_atom": 56, "band_gap_eV": 3.51, "band_gap_with_spin_orbit_eV": 3.15, "magnetic_order": "none"}, "run_times": {"this_property": ["HSE06 single point with band energies, 2 runs (12 atoms): 16 s (12 k-points, bands at 1 k-point) and 23 s (3×3×3 k-mesh, bands at 7 k-points) on 16 vCPUs (Intel Xeon).", "HSE06+SOC single point with band energies (12 atoms, 12 k-points, bands at 1 k-point): 40 s on 16 vCPUs (Intel Xeon).", "Together these used 21 vCPU-minutes."]}}